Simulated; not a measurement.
{"formula": "CuMo3O10·H2O", "space_group": "Pnma", "property": "altermagnetism and spin splitting", "method": {"name": "r²SCAN+U (U = 3 eV on Cu and 2.7 eV on Mo)", "program": "dft", "known_error": "Its classing of a given order agreed with a second analysis for all 137 antiferromagnets in our tests, and r²SCAN overstated the largest splitting by 40% in the one metal that we set against photoemission (Yang et al., arXiv:2405.12575)."}, "notes": ["These values belong to the calculated collinear order, which may well not be the real one, and another order would have others.", "The remaining notes are on the crystal's structure and ground state.", "In our tests on ten oxides and oxychlorides of divalent Cu, the gap in r²SCAN with a U missed measured ones by 0.4 eV on average, and was from 1.0 too narrow to 0.4 too wide.", "r²SCAN+U can choose the wrong magnetic order, or give one to a crystal that really has none."], "caution": "Some of these results are doubtful; see the notes after them.", "structure": {"cell": {"a": 9.092, "b": 7.681, "c": 11.997}, "sites": [["Cu", "4c", 0.0465, 0.25, 0.0772], ["Mo", "4c", 0.1416, 0.25, 0.3746], ["Mo", "8d", 0.1411, 0.0032, 0.6016], ["O", "4c", 0.0216, 0.25, 0.9149], ["O", "4c", 0.1019, 0.25, 0.2326], ["O", "4c", 0.1292, 0.25, 0.5604], ["O", "4c", 0.3315, 0.25, 0.3895], ["O", "4c", 0.4026, 0.25, 0.0981], ["O", "8d", 0.09, 0.018, 0.4153], ["O", "8d", 0.1415, 0.0398, 0.741], ["O", "8d", 0.1772, 0.0386, 0.0649], ["H", "8d", 0.0635, 0.1502, 0.8761]], "relaxed_in": "r²SCAN+U (U = 3 eV on Cu and 2.7 eV on Mo)", "starting_structure": "a calculated one from the Materials Cloud three-dimensional crystals database, as copied in the data set Massive Atomic Diversity"}, "values": {"is_altermagnet": true, "largest_spin_moment_within_a_sphere_μB": 0.77, "wave_type": "d", "mean_splitting_in_the_top_1_eV_of_filled_states_eV": 0.007, "mean_splitting_in_the_bottom_1_eV_of_empty_states_eV": 0.002, "largest_splitting_in_those_filled_states_eV": 0.056, "is_clearly_below_other_sorts_of_order": false, "best_other_order_less_best_altermagnet_meV_per_magnetic_atom": null}, "ground_state": {"method": "r²SCAN+U", "program": "dft", "energy_above_hull_meV_per_atom": 36, "magnetic_order": "antiferromagnetic", "kind_of_order_is_decided_in_this_method": false}, "notes_on_the_results": {"notes": ["In the calculated order, spins are parallel out to 4.35 Å, and opposed in all of the Cu–Cu pairs at 6.15 Å and in none at 7.68 Å. The real crystal's pattern can be another.", "It is an altermagnet, of d-wave type. No translation or inversion takes one spin's atoms to the other's, but a twofold screw rotation does. So the two spins' bands are split, with a sign that changes across two surfaces through Γ. Of the orders that were searched, the best that isn't an altermagnet came out no higher than it. That compares the best order of each sort on the structure and k-points of the search's rougher runs, and so leaves out what each gains by relaxing. An order that alternates from cell to cell is no altermagnet. For each of the 7 distinct ways to double the cell, the one that is most like this order was also run, with no atom moved from this order's own relaxed structure. The lowest of those, which alternates across the (101) planes, lies within 0.5 meV per Cu of it, which is too close to rank.", "The splittings leave out spin–orbit coupling, and are between each band and the same band of the other spin at its k-point. A mean splitting is over a mesh of 251 k-points that is skewed to keep off the planes where symmetry allows no splitting. The largest splitting found in the top 1 eV of the filled states is 0.056 eV, between −0.85 and −0.79 eV from the valence top, at a point near k = (0.33, 0, 0.33). Bands are paired in order of energy, which understates a splitting where they cross. Here k is in the reciprocal axes of the conventional cell.", "The remaining notes are on the crystal's structure and ground state.", "The magnetic order is undecided, since the lowest states are too close to rank with confidence."]}, "run_times": {"this_property": ["r²SCAN+U single point with band energies (68 atoms, 48 k-points, bands at 125 k-points, spin-polarised): 3.4 min on 16 vCPUs (AMD EPYC).", "r²SCAN+U single point, 8 runs (spin-polarised): from 53 s (68 atoms, 32 k-points) to 6.4 min (136 atoms, 16 k-points) on 16 vCPUs, summing to 19 min.", "Together these used 6.0 vCPU-hours."]}}